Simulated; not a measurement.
{"material": "Y5Si3C", "space_group": "P6_3/mcm (193)", "method": "Plane-wave PAW DFT in our DFT code, on a perfect, fully ordered crystal, which may really be disordered, or stable only at another pressure or temperature. The main method, r²SCAN, relaxed it at 0 K within its space group, and searched its primitive cell for a lower electronic or magnetic state. Its Fermi surface is in r²SCAN, PBEsol, LAK (the meta-GGA of Lebeda, Aschebrock and Kümmel), HSE06 and r²SCAN with spin–orbit coupling, all from that structure and any moments, with no further search. Spin–orbit coupling is left out unless it's named. The interpolated bands were cut into sheets at a row of energies, for a thermal mean at 295 K, and Chambers's formula was summed over the electrons' semiclassical orbits on them, without magnetic breakdown. Except in any section on phonons, the scattering isn't calculated. Every state is assumed to have either the same mean free path λ or the same relaxation time, whose size then cancels from the weak-field Hall coefficient. In r²SCAN, PBEsol, LAK, HSE06 and r²SCAN with spin–orbit coupling the sheets are the program's coarser ones, since the run with the usual ones failed. The Hall tensors for assumed scattering in r²SCAN, PBEsol, LAK, HSE06 and r²SCAN with spin–orbit coupling, at 295 K, and any bands' parts of them, come instead from further runs, in which our own code summed the weak-field limit of Chambers's formula over the sheets' triangles, with no orbits. Those sheets were cut at the usual accuracy, though in LAK, HSE06 and r²SCAN with spin–orbit coupling without the program's optional refinement.", "definitions": "The Hall tensor R is that of E = (R B) × J, and is negative for electrons. Its mean is a third of its trace. The Hall density is 1/|eR|, from that mean, and counts the carriers only for a single round pocket. ρλ is the resistivity times an equal path, and its mean is that of the mean conductivity. The Hall mobility is the size of the mean R over the mean resistivity, so in an anisotropic metal it mixes directions. It's left out where the anisotropy is extreme, or puts it above the mobility for every choice of axes. The ballistic conductance is per area of the named plane. x lies along a, y in the plane of a and b, and z at right angles to both.", "tests": "Our tests, as shares of a Hall tensor's largest component (or of 0.5e-10 m³/C, if that is more), for assumed scattering: in the main method, finer meshes and sheets moved about 4,000 metals' tensors at 0 K by a median 0.3%, about one in 100 by over 10%, and the worst by 56%. Our own sum over the triangles stands in for the orbits where the usual sheets failed, where ρλ differs over tenfold between directions, or where the tensors at 0 and 295 K lie very far apart. In PBEsol, VASP with BoltzTraP2 repeated 131 cells of up to 8 atoms within a median 2.5% for equal paths and 5% for equal times, though a tenth were over about 20% off, and the worst 73%. The finer settings moved the mean transverse magnetoresistance at 100 T nm by a median 0.3% of itself and up to 20%, where it's over 0.001%. HSE06's k-mesh is twice as coarse as the others', and neither it nor the phonons' meshes were tested.", "lab_check": "Our Hall coefficients missed their lab check, which was fixed beforehand for equal paths. In 15 nonmagnetic compounds at room temperature, two of them silicides and none an aluminide, the main method's differed from the measured ones by a median 59%, with one sign wrong, and 5 of 14 elements' signs were wrong too. For equal times the compounds' differed by 57%, with no sign wrong. With the phonons' own scattering they differed by 39%, with no sign wrong, in the 14 that gave a value. Most of the measurements are of films or were read off figures, and three doubtful ones were left out. Other studies of three of our worst misses, which we looked for only afterwards, differ from those used by up to tenfold and lie nearer to ours, so these figures may overstate our errors up to twofold.", "doubts": ["Some of these results are doubtful; see the notes after them."], "with_the_phonons'_scattering": "Its phonons weren't calculated, so its stability is unchecked too.", "Hall_coefficient_at_295_K_for_assumed_scattering_1e-10_m3_C": {"r²SCAN": {"equal_mean_free_paths": {"field along a": 9.75, "field along c": -32.1, "mean": -4.19}, "equal_relaxation_times": {"field along a": 9.68, "field along c": -35.4, "mean": -5.33}}, "PBEsol": {"equal_mean_free_paths": {"field along a": 10.2, "field along c": -15.8, "mean": 1.55}, "equal_relaxation_times": {"field along a": 9.95, "field along c": -5.79, "mean": 4.71}}, "LAK": {"equal_mean_free_paths": {"field along a": 10.5, "field along c": -34.6, "mean": -4.53}, "equal_relaxation_times": {"field along a": 9.62, "field along c": -39.8, "mean": -6.84}}, "HSE06": {"equal_mean_free_paths": {"field along a": 10.4, "field along c": -26.0, "mean": -1.73}, "equal_relaxation_times": {"field along a": 8.49, "field along c": -39.3, "mean": -7.45}}, "r²SCAN with spin–orbit coupling": {"equal_mean_free_paths": {"field along a": 9.84, "field along c": -32.0, "mean": -4.12}, "equal_relaxation_times": {"field along a": 9.64, "field along c": -34.5, "mean": -5.08}}}, "its_mean_for_equal_paths": {"sign": "The methods disagree on its sign.", "range_across_methods_1e-10_m3_C": 6.08, "as_percent_of_their_mean_size": 190.0}, "from_that_mean": {"r²SCAN": {"sign": "as of electrons", "Hall_density_1e22_per_cm3": 1.49, "Hall_density_per_atom": 0.331, "Hall_mobility_for_each_nm_of_path_cm2_V_s": 1.38}, "LAK": {"sign": "as of electrons", "Hall_density_1e22_per_cm3": 1.38, "Hall_density_per_atom": 0.307, "Hall_mobility_for_each_nm_of_path_cm2_V_s": 1.41}, "r²SCAN with spin–orbit coupling": {"sign": "as of electrons", "Hall_density_1e22_per_cm3": 1.52, "Hall_density_per_atom": 0.337, "Hall_mobility_for_each_nm_of_path_cm2_V_s": 1.35}}, "by_band_in_r²SCAN_for_equal_paths": {"about": "The bands near the Fermi level, upwards in energy, but for those with next to no part. Two that a screw axis sticks together on a face of the zone count as one.", "bands": [{"percent_of_the_conductivity": 8.3, "part_of_the_mean_Hall_coefficient_1e-10_m3_C": 5.42}, {"percent_of_the_conductivity": 91.7, "part_of_the_mean_Hall_coefficient_1e-10_m3_C": -9.6}, {"percent_of_the_conductivity": 0.0, "part_of_the_mean_Hall_coefficient_1e-10_m3_C": -0.021}]}, "magnetoresistance": {"about": "The rise of the resistivity in a field, in % and to no finer than 0.001, for equal paths. It depends only on the field times the path. A mean is over fields and currents along x, y and z. These values have no lab check.", "transverse_mean": {"r²SCAN": {"100 T nm": 2.8, "1000 T nm": 60.0}, "PBEsol": {"100 T nm": 2.8, "1000 T nm": 48.0}, "LAK": {"100 T nm": 2.7, "1000 T nm": 65.0}, "HSE06": {"100 T nm": 2.8, "1000 T nm": 72.0}, "r²SCAN with spin–orbit coupling": {"100 T nm": 2.8, "1000 T nm": 61.0}}, "longitudinal_mean": {"r²SCAN": {"100 T nm": 1.4, "1000 T nm": 23.0}, "PBEsol": {"100 T nm": 1.3, "1000 T nm": 19.0}, "LAK": {"100 T nm": 1.4, "1000 T nm": 25.0}, "HSE06": {"100 T nm": 1.5, "1000 T nm": 26.0}, "r²SCAN with spin–orbit coupling": {"100 T nm": 1.4, "1000 T nm": 23.0}}, "in_r²SCAN_at_100_T_nm": {"field along x": {"current along x": 2.0, "current along y": 4.1, "current along z": 1.9}, "field along y": {"current along x": 4.1, "current along y": 1.9, "current along z": 1.9}, "field along z": {"current along x": 2.3, "current along y": 2.3, "current along z": 0.27}}}, "Fermi_surface": {"r²SCAN": {"rho_lambda_1e-16_ohm_m2": {"along a": 64.6, "along c": 14.8, "mean": 30.5}, "mean_speed_1e5_m_s": 2.3, "ballistic_conductance_1e15_S_m2": {"(0001)": 0.385, "(10-10)": 0.148, "(11-20)": 0.147, "(10-11)": 0.31}}, "PBEsol": {"rho_lambda_1e-16_ohm_m2": {"along a": 53.3, "along c": 13.6, "mean": 27.1}, "mean_speed_1e5_m_s": 2.25, "ballistic_conductance_1e15_S_m2": {"(0001)": 0.42, "(10-10)": 0.173, "(11-20)": 0.172, "(10-11)": 0.344}}, "LAK": {"rho_lambda_1e-16_ohm_m2": {"along a": 70.9, "along c": 15.3, "mean": 32.0}, "mean_speed_1e5_m_s": 2.4, "ballistic_conductance_1e15_S_m2": {"(0001)": 0.369, "(10-10)": 0.137, "(11-20)": 0.136, "(10-11)": 0.298}}, "HSE06": {"rho_lambda_1e-16_ohm_m2": {"along a": 68.5, "along c": 15.5, "mean": 32.0}, "mean_speed_1e5_m_s": 2.76, "ballistic_conductance_1e15_S_m2": {"(0001)": 0.366, "(10-10)": 0.139, "(11-20)": 0.139, "(10-11)": 0.296}}, "r²SCAN with spin–orbit coupling": {"rho_lambda_1e-16_ohm_m2": {"along a": 65.0, "along c": 14.8, "mean": 30.6}, "mean_speed_1e5_m_s": 2.3, "ballistic_conductance_1e15_S_m2": {"(0001)": 0.384, "(10-10)": 0.147, "(11-20)": 0.147, "(10-11)": 0.309}}}, "at_0_K": {"Hall_coefficient_1e-10_m3_C": {"r²SCAN": {"equal_mean_free_paths": {"field along a": 11.4, "field along c": -33.6, "mean": -3.6}, "equal_relaxation_times": {"field along a": 11.0, "field along c": -48.8, "mean": -8.95}}}, "largest_change_of_a_component_with_finer_meshes_and_sheets_in_r²SCAN": {"equal_mean_free_paths": {"1e-10_m3_C": 0.064, "percent_of_the_largest_component": 0.2}, "equal_relaxation_times": {"1e-10_m3_C": 0.055, "percent_of_the_largest_component": 0.1}}}, "copper_calculated_likewise": {"Hall_coefficient_at_295_K_1e-10_m3_C": {"with_the_phonons'_scattering": {"r²SCAN": -0.399, "PBEsol": -0.389, "RPBE": -0.477}, "equal_mean_free_paths": {"r²SCAN": -0.357, "PBEsol": -0.358, "LAK": -0.35, "HSE06": -0.375}, "equal_relaxation_times": {"r²SCAN": -0.452, "PBEsol": -0.453, "LAK": -0.444, "HSE06": -0.472}}, "transverse_magnetoresistance_at_100_T_nm_percent": {"r²SCAN": 0.027, "PBEsol": 0.027, "LAK": 0.027, "HSE06": 0.028}}, "structure_in_r²SCAN": {"conventional_cell": {"lengths_A": [8.4493, 8.4493, 6.4723], "angles_deg": [90.0, 90.0, 120.0]}, "primitive_vectors_A": [[8.4493, 0.0, 0.0], [-4.2246, 7.3173, 0.0], [0.0, 0.0, 6.4723]], "fractional_sites": [["Y", 0.3333, 0.6667, 0.0], ["Y", 0.6667, 0.3333, 0.5], ["Y", 0.6667, 0.3333, 0.0], ["Y", 0.3333, 0.6667, 0.5], ["Y", 0.2218, 0.0, 0.25], ["Y", 0.0, 0.2218, 0.25], ["Y", 0.7782, 0.7782, 0.25], ["Y", 0.7782, 0.0, 0.75], ["Y", 0.0, 0.7782, 0.75], ["Y", 0.2218, 0.2218, 0.75], ["Si", 0.5891, 0.0, 0.25], ["Si", 0.0, 0.5891, 0.25], ["Si", 0.4109, 0.4109, 0.25], ["Si", 0.4109, 0.0, 0.75], ["Si", 0.0, 0.4109, 0.75], ["Si", 0.5891, 0.5891, 0.75], ["C", 0.0, 0.0, 0.0], ["C", 0.0, 0.0, 0.5]]}, "notes_on_the_results": {"doubts": ["In HSE06 the program warned of a possible lower state, with a gap or unpaired spins, though true metals can get that warning too. None was searched for.", "In r²SCAN its ρλ differs 4.4-fold between directions, so a polycrystal's Hall coefficient can lie far from this mean."]}, "run_times": ["r²SCAN relaxation of the crystal, with a search for lower electronic states, in our DFT code (18 atoms): 142 s on 32 vCPUs (Intel Xeon).", "r²SCAN Fermi sheets at 295 K, with their orbits in a magnetic field, in our DFT code, in which at least one calculation stopped for want of memory: 47 s on 16 vCPUs (AMD EPYC).", "r²SCAN Fermi sheets at 295 K, with their orbits in a magnetic field, in our DFT code (18 atoms): 67 s on 16 vCPUs (Intel Xeon).", "r²SCAN Fermi sheets at 0 K, with their orbits in a magnetic field, in our DFT code, 2 runs (18 atoms): 24 to 52 s each on 16 vCPUs (AMD EPYC, Intel Xeon).", "PBEsol Fermi sheets at 295 K, with their orbits in a magnetic field, in our DFT code, in which at least one calculation stopped for want of memory: 42 s on 16 vCPUs (AMD EPYC).", "PBEsol Fermi sheets at 295 K, with their orbits in a magnetic field, in our DFT code (18 atoms): 61 s on 16 vCPUs (AMD EPYC).", "LAK Fermi sheets at 295 K, with their orbits in a magnetic field, in our DFT code, in which at least one calculation stopped for want of memory: 77 s on 16 vCPUs (Intel Xeon).", "LAK Fermi sheets at 295 K, with their orbits in a magnetic field, in our DFT code (18 atoms): 60 s on 16 vCPUs (Intel Xeon).", "HSE06 Fermi sheets at 295 K, with their orbits in a magnetic field, in our DFT code, in which at least one calculation stopped for want of memory: 196 s on 16 vCPUs (Intel Xeon).", "HSE06 Fermi sheets at 295 K, with their orbits in a magnetic field, in our DFT code (18 atoms): 49 s on 16 vCPUs (AMD EPYC).", "r²SCAN with spin–orbit coupling Fermi sheets at 295 K, with their orbits in a magnetic field, in our DFT code, in which at least one calculation stopped for want of memory: 234 s on 16 vCPUs (Intel Xeon).", "r²SCAN with spin–orbit coupling Fermi sheets at 295 K, with their orbits in a magnetic field, in our DFT code (18 atoms): 208 s on 16 vCPUs (AMD EPYC 9755).", "r²SCAN Fermi sheets at 295 K, for the sum over their triangles, in our DFT code (18 atoms): 301 s on 16 vCPUs (Intel Xeon).", "PBEsol Fermi sheets at 295 K, for the sum over their triangles, in our DFT code, 2 runs (18 atoms): 48 to 113 s each on 16 vCPUs (AMD EPYC).", "LAK Fermi sheets at 295 K, for the sum over their triangles, in our DFT code (18 atoms): 63 s on 16 vCPUs (AMD EPYC).", "HSE06 Fermi sheets at 295 K, for the sum over their triangles, in our DFT code (18 atoms): 94 s on 16 vCPUs (AMD EPYC).", "r²SCAN with spin–orbit coupling Fermi sheets at 295 K, for the sum over their triangles, in our DFT code, in which at least one calculation stopped for want of memory: 114 s on 16 vCPUs (AMD EPYC).", "r²SCAN with spin–orbit coupling Fermi sheets at 295 K, for the sum over their triangles, in our DFT code (18 atoms): 63 s on 32 vCPUs (AMD EPYC)."]}